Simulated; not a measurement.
{"formula": "Sc4FeAg", "space_group": "C2/c", "property": "orbital make-up of the electronic states", "method": {"name": "r²SCAN, with Löwdin's projections of the states", "program": "our DFT code", "known_error": "In our tests on 61 crystals, our DFT code and VASP agreed within 0.05 eV on a centre and 1 point on a share nine times in ten, but another choice of orbitals often changes a share by 10 to 60% of itself, and typically moves a centre by 0.1 eV, or by 0.3 for an early metal's d and 0.7 for a metal's p."}, "notes": ["Our DFT code projects the states on free atoms' orbitals, made orthogonal by Löwdin's method, and our own script averages over energy, so counts and shares are approximate.", "The remaining notes are on the crystal's structure and ground state.", "r²SCAN puts the magnetic metals Cr, Fe and Co too low in energy beside many of their compounds, so one that has been made can seem unstable, most of all where that element is among its competing phases.", "r²SCAN can give a metal moments that are too large, or that the real one lacks, and can choose the wrong order."], "values": {"filled_shells": null, "shares_at_the_fermi_level_percent": null}, "structure": {"cell": {"a": 8.048, "b": 11.717, "c": 5.576, "beta": 106.94}, "sites": [["Sc", "8f", 0.1019, 0.1742, 0.0457], ["Sc", "8f", 0.2169, 0.4204, 0.3914], ["Fe", "4e", 0, 0.0011, 0.25], ["Ag", "4e", 0, 0.6251, 0.25]], "relaxed_in": "r²SCAN", "starting_structure": "a calculated one from the Alexandria database"}, "ground_state": {"method": "r²SCAN", "program": "our DFT code", "energy_above_hull_meV_per_atom": 69, "magnetic_order": "antiferromagnetic"}, "notes_on_the_results": {"notes": ["A run for this analysis departs from the ground state's: the energy differs by over 25 meV per atom and a moment differs by 1.47 μB. So one of the two isn't converged, or they are in different states. For that reason its figures, which follow, don't count as the crystal's values. Filled states per atom, of the shells that this analysis covers, with their centre, and in brackets their mean energies around the 10% and the 90% mark: Sc 3d, 1.9 electrons at −1.26 eV (−3.24 to −0.19); Fe 3d, 7.0 electrons at −1.44 eV (−2.22 to −0.61); Ag 4d, 9.7 electrons at −5.26 eV (−5.43 to −5.04). Energies are from the Fermi level, and states are counted down to −12 eV, or −17 for Sc 3d. A shell may have gaps between its marks, and a little weight in a distant band can pull either one far out. The d shell of Sc is wide enough to take in part of its neighbours' states, so its count can be too high.", "A run for this analysis departs from the ground state's: the energy differs by over 25 meV per atom and a moment differs by 1.47 μB. So one of the two isn't converged, or they are in different states. For that reason its figures, which follow, don't count as the crystal's values. States at the Fermi level, per eV and per atom of each element: Sc 3d 0.828, Fe 3d 0.564 and Ag 4d 0.049. So the states there are 67% Sc 3d, 11% Fe 3d, 1% Ag 4d and 21% in other orbitals. The d shell of Sc is wide enough to take in part of its neighbours' states, so its share can be too high. All the states, of both spins, per eV and atom: 0.828 at the Fermi level. Below it they average 1.022 over 0.3 eV and 1.105 over 1.5 eV, and above it 1.044 and 1.216. Within 1.5 eV of the Fermi level, and averaged over about 0.1 eV, that density is highest (1.60) at +1.15 eV. It is lowest (0.82) at +0.50 eV."]}, "run_times": {"this_property": ["Our DFT code, r²SCAN single point with density of states, 2 runs (24 atoms, 648-point k-mesh for the density of states, spin-polarised): 4.3 min (105 k-points) and 11 min (350 k-points) on 16 vCPUs (AMD EPYC)."]}}